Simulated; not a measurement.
{"formula": "LaFe4Sb12", "space_group": "Im-3", "property": "the elastic constants, and the bulk, shear and Young's moduli", "method": {"name": "small strains, starting from the crystal as relaxed in PBEsol", "program": "our DFT code", "run_in": "PBEsol", "as_run": ["Our DFT code strained the relaxed crystal, in PBEsol."], "in_general": "The cell is strained slightly along each independent direction, its atoms are relaxed, and the elastic constants are read from the stresses, in the ground state's own method and magnetic order. The moduli are Hill's means for a dense polycrystal at 0 K. They say how a perfect crystal gives at first, and nothing of when it yields or breaks. Our DFT code, VASP or ABINIT gives the forces and stresses, and our own scripts fit the constants to them. Outside our DFT code they also relax the atoms, and they correct VASP's stress for its cutoff."}, "notes": ["Our DFT code strained the relaxed crystal, in PBEsol."], "structure": {"cell": {"a": 9.053}, "sites": [["La", "2a", 0, 0, 0], ["Fe", "8c", 0.25, 0.25, 0.25], ["Sb", "24g", 0, 0.1635, 0.3352]], "relaxed_in": "PBEsol", "starting_structure": "a calculated one from the Materials Project"}, "values": {"bulk_modulus_in_GPa": 100, "shear_modulus_in_GPa": 62, "Young's_modulus_in_GPa": 155}, "notes_on_the_results": {"notes": ["Elastic constants in GPa (atoms relaxed under strains of about 2%): C₁₁ = 215, C₁₂ = 42.1, C₄₄ = 49.8.", "A polycrystal, by Hill's mean: bulk modulus 99.9 GPa, shear modulus 62.2 GPa, Young's modulus 155 GPa, Poisson's ratio 0.24."]}, "run_times": {"this_calculation": ["Our DFT code, PBEsol relaxation in a fixed cell for the elastic constants, 3 runs (17 atoms, 9×9×9 k-mesh, spin-polarised): from 92 s (3 steps) to 32 min (5 steps) on 16 vCPUs, summing to 41 min."]}}